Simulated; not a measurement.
{"formula": "Co(SO4)2", "space_group": "C2/m", "property": "magnetic ordering temperature, exchange couplings and magnons", "method": {"name": "r²SCAN+U+rVV10 (U = 2.3 eV on Co) fit to collinear orders' energies, with a classical Monte Carlo", "program": "The DFT code and UppASD 6.0.2", "known_error": "On oxides and fluorides with a U it was mostly too low, and came within a quarter of the measured ordering temperature for 7 of 9 in our first test but only 1 of 11 in a second, where it gave 0.1 to 2 times the measured one, and it was far too high for a ferromagnetic iodide."}, "notes": ["The couplings are from the energies of collinear orders, with the relaxed crystal held. 10 runs were made, in cells of up to 22 atoms. The k-meshes have 32 to 40 points.", "They are fitted to E = −Σ J e·e over pairs of unit vectors, so a positive J favours parallel spins. There are 5 couplings, out to 8.1 Å, which take in those of longer bonds. The fit has no separate term for one bond within that reach. They have as many terms as there are energies, so nothing tests the fit.", "The magnons are from linear spin-wave theory without anisotropy.", "The Curie–Weiss temperature is much rougher than an ordering temperature, and can have the wrong sign where couplings compete.", "A coupling's neighbours are the number of such pairs that an atom of its first site has, on average.", "With the same couplings, quantum spins S would have mean-field and Curie–Weiss temperatures (S + 1)/S times as large as these classical ones.", "With a U the couplings and magnons may still be too strong. Classical spins order too low, which can hide that in the temperature.", "The remaining notes are on the crystal's structure and ground state.", "In our tests on oxides, the gap in r²SCAN with a U missed measured ones by 0.5 eV on average, and was about as often too wide as too narrow.", "r²SCAN+U+rVV10 can choose the wrong magnetic order, or give one to a crystal that really has none."], "caution": "Some of these results are doubtful; see the notes after them.", "structure": {"cell": {"a": 9.057, "b": 6.749, "c": 4.431, "beta": 99.01}, "sites": [["Co", "2a", 0, 0, 0], ["S", "4i", 0.195, 0, 0.6532], ["O", "4i", 0.1683, 0, 0.3095], ["O", "4i", 0.3521, 0, 0.7473], ["O", "8j", 0.1101, 0.1693, 0.7747]], "relaxed_in": "r²SCAN+U+rVV10 (U = 2.3 eV on Co)", "starting_structure": "a calculated one from the Alexandria database"}, "values": {"neel_temperature_K": null, "mean_field_temperature_K": 32, "curie_weiss_temperature_K": -32, "model_keeps_the_order": true, "magnon_bandwidth_meV": 17, "fastest_magnon_speed_km_per_s": 11, "slowest_magnon_speed_km_per_s": 1.2, "mean_spins_with_what_they_induce_μB": {"Co": 1.0}, "chief_couplings": [{"pair": "Co–Co", "distance_Å": 4.43, "neighbours": 2, "spins": "opposed", "J_meV": -4.08}, {"pair": "Co–Co", "distance_Å": 5.65, "neighbours": 4, "spins": "parallel", "J_meV": 0.02}, {"pair": "Co–Co", "distance_Å": 6.73, "neighbours": 4, "spins": "opposed", "J_meV": -0.02}, {"pair": "Co–Co", "distance_Å": 6.75, "neighbours": 2, "spins": "parallel", "J_meV": 0.0}, {"pair": "Co–Co", "distance_Å": 8.07, "neighbours": 4, "spins": "opposed", "J_meV": 0.0}]}, "ground_state": {"method": "r²SCAN+U+rVV10", "program": "dft", "energy_above_hull_meV_per_atom": 150, "magnetic_order": "antiferromagnetic"}, "notes_on_the_results": {"notes": ["All of one atom's couplings add up to: Co +8.32 meV. In such a sum each counts as positive where it favours this order. In the model, parallel spins lie 8.2 meV per spin above this order, with the structure held.", "In the model this order is stable against every small turn, so no spiral, canting or other order lies lower.", "In a classical Monte Carlo (UppASD) it orders at 6.1 K, against 32 K in mean field. Its couplings of over a twentieth of the strongest join the spins only into chains. The Monte Carlo's figure then rests on what little holds the order together, and on the shape of the sample that was simulated, so it isn't given as a value. Whether and where the real crystal orders would also depend on quantum fluctuations and on the anisotropy, which is left out.", "The remaining notes are on the crystal's structure and ground state.", "The crystal's relaxation moved far from the starting structure."]}, "run_times": {"this_property": ["r²SCAN+U+rVV10 single point, 10 runs (22 atoms, spin-polarised): from 8 s to 11 s (both of those: 32 k-points) on 16 vCPUs (AMD EPYC), summing to 94 s.", "UppASD, classical Heisenberg Monte Carlo temperature scan with the model's ground state and spin waves (2 spins and 16 couplings per cell, supercells of some thousands of spins): 21 s on 16 vCPUs (AMD EPYC).", "Together these used 31 vCPU-minutes."]}}